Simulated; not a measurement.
{"formula": "C12H8FeMoN2O4", "space_group": "P2_1/m", "property": "magnetic ground state among collinear orders", "method": {"name": "r²SCAN+rVV10", "program": "dft", "known_error": "On insulators without a U in our tests, it told rightly whether a magnet has a net moment or is an antiferromagnet in 124 of 135, missed measured ordered moments by 0.4 μB on average, and gave an order to 9 of 22 that really have none. Its competing phases and elements may have used one too. Put on one zero, their energies agreed within 0.13 meV per atom in nine of ten, but about one magnetic run in fifty ended in another state."}, "notes": ["The moments are spins alone, and a site's is that within a sphere whose radius is about 0.4 of its atom's shortest bond.", "A label such as N1 counts that element's sites, in the structure's order.", "Without a U, the gap in r²SCAN+rVV10 of a compound with moments on an open d shell can be several times too narrow."], "caution": "Some of these results are doubtful; see the notes after them.", "values": {"magnetic_order": "ferromagnetic", "kind_of_order_is_decided_in_this_method": false, "net_moment_μB_per_formula_unit": 4.0, "magnetisation_T": 0.16, "site_moments_μB": {"N1": 0.03, "N2": 0.03, "Fe": 3.42, "O2": 0.06, "O3": 0.06}, "list_of_orders": [{"order": "parallel spins", "energy_meV_per_magnetic_atom": 0}, {"order": "spins opposed in none of the Fe–Fe pairs at 5.51 Å, all at 7.29 Å and none at 8.55 Å", "energy_meV_per_magnetic_atom": 0.2}, {"order": "spins opposed in none of the Fe–Fe pairs at 5.51 Å, none at 7.29 Å and all at 8.55 Å", "energy_meV_per_magnetic_atom": 0.3}, {"order": "spins opposed in none of the Fe–Fe pairs at 5.51 Å, all at 7.29 Å and all at 8.55 Å", "energy_meV_per_magnetic_atom": 0.5}, {"order": "spins opposed in all of the Fe–Fe pairs at 5.51 Å, none at 7.29 Å and none at 8.55 Å", "energy_meV_per_magnetic_atom": 7.8}]}, "structure": {"cell": {"a": 8.791, "b": 6.303, "c": 10.484, "beta": 100.61}, "sites": [["N", "2e", 0.0682, 0.25, 0.3885], ["N", "2e", 0.1436, 0.25, 0.1556], ["H", "2e", 0.1225, 0.25, 0.8341], ["H", "2e", 0.1308, 0.25, 0.5874], ["H", "2e", 0.3087, 0.25, 0.0387], ["H", "2e", 0.5566, 0.25, 0.1925], ["H", "2e", 0.6261, 0.25, 0.9759], ["H", "2e", 0.6403, 0.25, 0.4366], ["H", "2e", 0.8356, 0.25, 0.8389], ["H", "2e", 0.8593, 0.25, 0.6262], ["Fe", "2e", 0.2885, 0.25, 0.34], ["Mo", "2e", 0.4975, 0.25, 0.6831], ["C", "2e", -0.0096, 0.25, 0.1597], ["C", "2e", 0.0332, 0.25, 0.5071], ["C", "2e", 0.0782, 0.25, 0.924], ["C", "2e", 0.1856, 0.25, 0.0402], ["C", "2e", 0.6768, 0.25, 0.1818], ["C", "2e", 0.7158, 0.25, 0.0622], ["C", "2e", 0.7598, 0.25, 0.4231], ["C", "2e", 0.7926, 0.25, 0.2969], ["C", "2e", 0.874, 0.25, 0.0477], ["C", "2e", 0.881, 0.25, 0.5278], ["C", "2e", 0.9222, 0.25, 0.9272], ["C", "2e", 0.9499, 0.25, 0.2847], ["O", "2e", 0.3747, 0.25, 0.7929], ["O", "2e", 0.3854, 0.25, 0.5227], ["O", "4f", 0.3837, 0.5169, 0.2946]], "relaxed_in": "r²SCAN+rVV10", "starting_structure": "a measured one from the Crystallography Open Database"}, "ground_state": {"method": "r²SCAN+rVV10", "program": "dft", "energy_above_hull_meV_per_atom": 173}, "notes_on_the_results": {"notes": ["By their coarse meshes of k-points, the list's energies can be several meV off.", "The crystal's relaxation moved far from the starting structure.", "Its volume ends 6% smaller than in the measured structure from which it began. The calculation leaves out thermal and zero-point expansion.", "The magnetic order is undecided, since the lowest states are too close to rank with confidence. One of them has opposed spins and no net moment, and the values are for another.", "This is the lowest state found from ten collinear starts. The list's distances and energies, per Fe, are from rougher runs with fewer k-points, on the structure relaxed from parallel spins. With the full k-points, and relaxed only where that promised a gain, the best other state lies 0.2 meV per Fe higher. The list leaves out further states, from +7.9 up."]}}